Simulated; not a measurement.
{"material": "amorphous Ta₀.₆Mg₀.₄O₁.₉ on 4H-SiC", "family": "amorphous insulators on GaN and silicon carbide", "design": {"channel": "4H-SiC", "host": "Ta", "guest": "Mg", "share": 0.4, "nitrogen": 0}, "what": "one periodic stack of amorphous Ta₀.₆Mg₀.₄O₁.₉ and 4H-SiC(0001), with two interfaces", "formula": "Mg13Ta20C120H24O75Si120", "method": "Quenched from the melt with the learned potential PET-MAD, and partly relaxed in r²SCAN with the channel's inner planes held. The barriers use this stack's line-up, HSE06 edges for the channel, and dielectric-dependent PBE0 edges for the vibrating glass. The channel is two mirrored halves, whose backs are capped with hydrogen and face each other across a gap.", "check_against_measurements": {"summary": "Barriers for holes were compared with 18 photoemission values from three groups, mostly of simple oxides on GaN. A change of insulator within one group's values was 0.63 eV off, against 1.03 eV for predicting no change, but among the metal oxides alone it was hardly better than predicting no change. Barriers for electrons failed the same check (1.6 eV off, no better than no change), and oxynitrides, the interface's own dipole and the other properties are unchecked.", "properties": {"barrier for holes": {"bar": "missed, with an error in a change of 0.63 eV, where 0.5 was allowed and predicting no change gives 1.03", "least_change_taken_as_resolved": "0.65 eV"}}, "failed": {"barrier for electrons": "an error in a change of 1.63 eV, against a bar of 0.50 and 1.60 for predicting no change"}}, "known_limit": "Against 12 measured cases on GaN and SiC, ten of this method's conduction edges were within about 0.8 eV, as often high as low. MgO's was about 3 eV too low, and that of an oxide of Al and Ti 1.5 eV too high. So a change in the barrier for electrons between insulators was no better than predicting none.", "caveats": ["By our own rule, a cell is partly crystallised if its cations' strongest Bragg peak is over half a perfect crystal's. Glassy ones have 0.15 to 0.4 of it, and some lie between.", "The hybrid's gaps of these glasses can miss those of real films by about 2 eV either way. Silica's is 9.9 eV against a measured 8.9 (Afanas'ev and Stesmans, 2000), and MgO's barriers on GaN are 2.3 eV for holes and 0.1 for electrons, against a measured 1.2 and 2.8 (Supardan and colleagues, 2019)."], "quench_ps": 13.8, "partly_crystallised": false, "strongest_bragg_peak_of_the_cations": 0.34, "barriers_ev": {"electrons": 0.751, "holes": 2.387}, "r2scan_gap_at_one_k_point_ev": 2.505, "largest_force_left_ev_angstrom": 0.123, "structure_from_learned_potential": {"lattice_angstrom": [[9.228, 5.328, 0.0], [-9.228, 5.328, 0.0], [0.0, 0.0, 43.472]], "sites_fractional": [["Si", 0.9969, 0.4995, 0.6305], ["Si", 0.1648, 0.8338, 0.6285], ["Si", 0.0002, 0.0044, 0.6283], ["Si", 0.1755, 0.3378, 0.6328], ["Si", 0.3321, 0.6696, 0.6328], ["Si", 0.3345, 0.1641, 0.6295], ["Si", 0.5002, 0.5035, 0.6329], ["Si", 0.6674, 0.836, 0.6301], ["Si", 0.5011, 0.0012, 0.6297], ["Si", 0.6635, 0.3321, 0.6307], ["Si", 0.8344, 0.6717, 0.631], ["Si", 0.8329, 0.1693, 0.6318], ["C", 0.164, 0.6657, 0.6164], ["C", 0.3338, 0.9988, 0.6151], ["C", 0.17, 0.1702, 0.6163], ["C", 0.3359, 0.5042, 0.6172], ["C", 0.4992, 0.8342, 0.6162], ["C", 0.4994, 0.3357, 0.617], ["C", 0.666, 0.6671, 0.6167], ["C", 0.8334, 0.0045, 0.6158], ["C", 0.6676, 0.1689, 0.6158], ["C", 0.8305, 0.5007, 0.6168], ["C", 0.9995, 0.8359, 0.6149], ["C", 0.0035, 0.3341, 0.618], ["Si", 0.1662, 0.6661, 0.5727], ["Si", 0.3335, 0.9997, 0.572], ["Si", 0.1675, 0.1679, 0.5726], ["Si", 0.334, 0.501, 0.5734], ["Si", 0.4995, 0.8331, 0.5728], ["Si", 0.5001, 0.3343, 0.5729], ["Si", 0.6659, 0.6662, 0.573], ["Si", 0.833, 0.0011, 0.5724], ["Si", 0.667, 0.1671, 0.5725], ["Si", 0.8325, 0.5001, 0.5728], ["Si", 0.9995, 0.8334, 0.572], ["Si", 0.001, 0.3333, 0.5734], ["C", 0.1667, 0.5, 0.5581], ["C", 0.3333, 0.8333, 0.5581], ["C", 0.1667, 1.0, 0.5581], ["C", 0.3333, 0.3333, 0.5581], ["C", 0.5, 0.6667, 0.5581], ["C", 0.5, 0.1667, 0.5581], ["C", 0.6667, 0.5, 0.5581], ["C", 0.8333, 0.8333, 0.5581], ["C", 0.6667, 1.0, 0.5581], ["C", 0.8333, 0.3333, 0.5581], ["C", 0.0, 0.6667, 0.5581], ["C", 0.0, 0.1667, 0.5581], ["Si", 0.1667, 0.5, 0.5145], ["Si", 0.3333, 0.8333, 0.5145], ["Si", 0.1667, 1.0, 0.5145], ["Si", 0.3333, 0.3333, 0.5145], ["Si", 0.5, 0.6667, 0.5145], ["Si", 0.5, 0.1667, 0.5145], ["Si", 0.6667, 0.5, 0.5145], ["Si", 0.8333, 0.8333, 0.5145], ["Si", 0.6667, 1.0, 0.5145], ["Si", 0.8333, 0.3333, 0.5145], ["Si", 0.0, 0.6667, 0.5145], ["Si", 0.0, 0.1667, 0.5145], ["C", 0.1667, 0.6667, 0.5], ["C", 0.3333, 0.0, 0.5], ["C", 0.1667, 0.1667, 0.5], ["C", 0.3333, 0.5, 0.5], ["C", 0.5, 0.8333, 0.5], ["C", 0.5, 0.3333, 0.5], ["C", 0.6667, 0.6667, 0.5], ["C", 0.8333, 0.0, 0.5], ["C", 0.6667, 0.1667, 0.5], ["C", 0.8333, 0.5, 0.5], ["C", 0.0, 0.8333, 0.5], ["C", 0.0, 0.3333, 0.5], ["Si", 0.1667, 0.6667, 0.4566], ["Si", 0.3333, 0.0, 0.4566], ["Si", 0.1667, 0.1667, 0.4566], ["Si", 0.3333, 0.5, 0.4566], ["Si", 0.5, 0.8333, 0.4566], ["Si", 0.5, 0.3333, 0.4566], ["Si", 0.6667, 0.6667, 0.4566], ["Si", 0.8333, 0.0, 0.4566], ["Si", 0.6667, 0.1667, 0.4566], ["Si", 0.8333, 0.5, 0.4566], ["Si", 0.0, 0.8333, 0.4566], ["Si", 0.0, 0.3333, 0.4566], ["C", 1.0, 0.5, 0.4423], ["C", 0.1667, 0.8333, 0.4423], ["C", 0.0, 0.0, 0.4423], ["C", 0.1667, 0.3333, 0.4423], ["C", 0.3333, 0.6667, 0.4423], ["C", 0.3333, 0.1667, 0.4423], ["C", 0.5, 0.5, 0.4423], ["C", 0.6667, 0.8333, 0.4423], ["C", 0.5, 1.0, 0.4423], ["C", 0.6667, 0.3333, 0.4423], ["C", 0.8333, 0.6667, 0.4423], ["C", 0.8333, 0.1667, 0.4423], ["Si", 1.0, 0.5, 0.3987], ["Si", 0.1667, 0.8333, 0.3987], ["Si", 0.0, 0.0, 0.3987], ["Si", 0.1667, 0.3333, 0.3987], ["Si", 0.3333, 0.6667, 0.3987], ["Si", 0.3333, 0.1667, 0.3987], ["Si", 0.5, 0.5, 0.3987], ["Si", 0.6667, 0.8333, 0.3987], ["Si", 0.5, 1.0, 0.3987], ["Si", 0.6667, 0.3333, 0.3987], ["Si", 0.8333, 0.6667, 0.3987], ["Si", 0.8333, 0.1667, 0.3987], ["C", 0.1667, 0.6667, 0.3842], ["C", 0.3333, 0.0, 0.3842], ["C", 0.1667, 0.1667, 0.3842], ["C", 0.3333, 0.5, 0.3842], ["C", 0.5, 0.8333, 0.3842], ["C", 0.5, 0.3333, 0.3842], ["C", 0.6667, 0.6667, 0.3842], ["C", 0.8333, 0.0, 0.3842], ["C", 0.6667, 0.1667, 0.3842], ["C", 0.8333, 0.5, 0.3842], ["C", 0.0, 0.8333, 0.3842], ["C", 0.0, 0.3333, 0.3842], ["H", 0.1667, 0.6667, 0.3596], ["H", 0.3333, 0.0, 0.3596], ["H", 0.1667, 0.1667, 0.3596], ["H", 0.3333, 0.5, 0.3596], ["H", 0.5, 0.8333, 0.3596], ["H", 0.5, 0.3333, 0.3596], ["H", 0.6667, 0.6667, 0.3596], ["H", 0.8333, 0.0, 0.3596], ["H", 0.6667, 0.1667, 0.3596], ["H", 0.8333, 0.5, 0.3596], ["H", 0.0, 0.8333, 0.3596], ["H", 0.0, 0.3333, 0.3596], ["Si", 0.9993, 0.5014, 0.9994], ["Si", 0.1693, 0.8314, 0.0004], ["Si", 0.0015, 0.0041, 0.9996], ["Si", 0.165, 0.3354, 0.003], ["Si", 0.3303, 0.6656, 0.0005], ["Si", 0.3352, 0.1661, 0.0002], ["Si", 0.4962, 0.5011, 0.9997], ["Si", 0.6689, 0.8364, 0.9977], ["Si", 0.4991, 0.0017, 0.0004], ["Si", 0.6646, 0.3343, 0.9996], ["Si", 0.829, 0.6649, 0.9986], ["Si", 0.8368, 0.1678, 0.0008], ["C", 0.166, 0.6658, 0.0152], ["C", 0.3329, 0.9997, 0.0151], ["C", 0.1682, 0.1678, 0.0144], ["C", 0.3327, 0.5016, 0.0152], ["C", 0.5002, 0.8338, 0.0131], ["C", 0.4993, 0.3354, 0.0142], ["C", 0.6639, 0.6679, 0.0136], ["C", 0.8338, 0.0002, 0.0145], ["C", 0.6679, 0.1682, 0.0139], ["C", 0.8311, 0.5003, 0.0141], ["C", 0.0002, 0.834, 0.0125], ["C", 0.9986, 0.3343, 0.0157], ["Si", 0.1664, 0.6664, 0.0581], ["Si", 0.3332, 0.9998, 0.0582], ["Si", 0.1668, 0.1664, 0.058], ["Si", 0.3336, 0.5007, 0.0584], ["Si", 0.5003, 0.8334, 0.0574], ["Si", 0.5003, 0.3341, 0.0578], ["Si", 0.6661, 0.667, 0.0573], ["Si", 0.8332, 0.9996, 0.0578], ["Si", 0.6671, 0.1672, 0.0577], ["Si", 0.8327, 0.5001, 0.0575], ["Si", 0.9998, 0.8332, 0.0571], ["Si", 0.9994, 0.3336, 0.0585], ["C", 0.1667, 0.5, 0.0723], ["C", 0.3333, 0.8333, 0.0723], ["C", 0.1667, 1.0, 0.0723], ["C", 0.3333, 0.3333, 0.0723], ["C", 0.5, 0.6667, 0.0723], ["C", 0.5, 0.1667, 0.0723], ["C", 0.6667, 0.5, 0.0723], ["C", 0.8333, 0.8333, 0.0723], ["C", 0.6667, 1.0, 0.0723], ["C", 0.8333, 0.3333, 0.0723], ["C", 0.0, 0.6667, 0.0723], ["C", 0.0, 0.1667, 0.0723], ["Si", 0.1667, 0.5, 0.1158], ["Si", 0.3333, 0.8333, 0.1158], ["Si", 0.1667, 1.0, 0.1158], ["Si", 0.3333, 0.3333, 0.1158], ["Si", 0.5, 0.6667, 0.1158], ["Si", 0.5, 0.1667, 0.1158], ["Si", 0.6667, 0.5, 0.1158], ["Si", 0.8333, 0.8333, 0.1158], ["Si", 0.6667, 1.0, 0.1158], ["Si", 0.8333, 0.3333, 0.1158], ["Si", 0.0, 0.6667, 0.1158], ["Si", 0.0, 0.1667, 0.1158], ["C", 0.1667, 0.6667, 0.1303], ["C", 0.3333, 0.0, 0.1303], ["C", 0.1667, 0.1667, 0.1303], ["C", 0.3333, 0.5, 0.1303], ["C", 0.5, 0.8333, 0.1303], ["C", 0.5, 0.3333, 0.1303], ["C", 0.6667, 0.6667, 0.1303], ["C", 0.8333, 0.0, 0.1303], ["C", 0.6667, 0.1667, 0.1303], ["C", 0.8333, 0.5, 0.1303], ["C", 0.0, 0.8333, 0.1303], ["C", 0.0, 0.3333, 0.1303], ["Si", 0.1667, 0.6667, 0.1738], ["Si", 0.3333, 0.0, 0.1738], ["Si", 0.1667, 0.1667, 0.1738], ["Si", 0.3333, 0.5, 0.1738], ["Si", 0.5, 0.8333, 0.1738], ["Si", 0.5, 0.3333, 0.1738], ["Si", 0.6667, 0.6667, 0.1738], ["Si", 0.8333, 0.0, 0.1738], ["Si", 0.6667, 0.1667, 0.1738], ["Si", 0.8333, 0.5, 0.1738], ["Si", 0.0, 0.8333, 0.1738], ["Si", 0.0, 0.3333, 0.1738], ["C", 1.0, 0.5, 0.1881], ["C", 0.1667, 0.8333, 0.1881], ["C", 0.0, 0.0, 0.1881], ["C", 0.1667, 0.3333, 0.1881], ["C", 0.3333, 0.6667, 0.1881], ["C", 0.3333, 0.1667, 0.1881], ["C", 0.5, 0.5, 0.1881], ["C", 0.6667, 0.8333, 0.1881], ["C", 0.5, 1.0, 0.1881], ["C", 0.6667, 0.3333, 0.1881], ["C", 0.8333, 0.6667, 0.1881], ["C", 0.8333, 0.1667, 0.1881], ["Si", 1.0, 0.5, 0.2317], ["Si", 0.1667, 0.8333, 0.2317], ["Si", 0.0, 0.0, 0.2317], ["Si", 0.1667, 0.3333, 0.2317], ["Si", 0.3333, 0.6667, 0.2317], ["Si", 0.3333, 0.1667, 0.2317], ["Si", 0.5, 0.5, 0.2317], ["Si", 0.6667, 0.8333, 0.2317], ["Si", 0.5, 1.0, 0.2317], ["Si", 0.6667, 0.3333, 0.2317], ["Si", 0.8333, 0.6667, 0.2317], ["Si", 0.8333, 0.1667, 0.2317], ["C", 0.1667, 0.6667, 0.2462], ["C", 0.3333, 0.0, 0.2462], ["C", 0.1667, 0.1667, 0.2462], ["C", 0.3333, 0.5, 0.2462], ["C", 0.5, 0.8333, 0.2462], ["C", 0.5, 0.3333, 0.2462], ["C", 0.6667, 0.6667, 0.2462], ["C", 0.8333, 0.0, 0.2462], ["C", 0.6667, 0.1667, 0.2462], ["C", 0.8333, 0.5, 0.2462], ["C", 0.0, 0.8333, 0.2462], ["C", 0.0, 0.3333, 0.2462], ["H", 0.1667, 0.6667, 0.2708], ["H", 0.3333, 0.0, 0.2708], ["H", 0.1667, 0.1667, 0.2708], ["H", 0.3333, 0.5, 0.2708], ["H", 0.5, 0.8333, 0.2708], ["H", 0.5, 0.3333, 0.2708], ["H", 0.6667, 0.6667, 0.2708], ["H", 0.8333, 0.0, 0.2708], ["H", 0.6667, 0.1667, 0.2708], ["H", 0.8333, 0.5, 0.2708], ["H", 0.0, 0.8333, 0.2708], ["H", 0.0, 0.3333, 0.2708], ["O", 0.3991, 0.5454, 0.7298], ["Ta", 0.2256, 0.9291, 0.8647], ["Mg", 0.6693, 0.695, 0.6942], ["O", 0.6559, 0.3294, 0.9613], ["O", 0.8552, 0.4258, 0.8499], ["O", 0.6741, 0.8438, 0.667], ["O", 0.7035, 0.7221, 0.7979], ["O", 0.2755, 0.7907, 0.7693], ["Ta", 0.4291, 0.1403, 0.8114], ["Ta", 0.8908, 0.6218, 0.88], ["O", 0.5819, 0.8625, 0.7836], ["O", 0.9984, 0.4994, 0.9628], ["O", 0.6562, 0.315, 0.6694], ["O", 0.1284, 0.352, 0.7888], ["Ta", 0.6009, 0.5265, 0.8187], ["Ta", 0.3207, 0.4926, 0.9332], ["O", 0.315, 0.8029, 0.8623], ["Ta", 0.3381, 0.3844, 0.7053], ["O", 0.3045, 0.2426, 0.8129], ["O", 0.8635, 0.0727, 0.7557], ["O", 0.0064, 0.0079, 0.666], ["Mg", 0.2543, 0.735, 0.8139], ["O", 0.5904, 0.8008, 0.8567], ["O", 0.8238, 0.5665, 0.786], ["Mg", 0.2411, 0.7535, 0.6964], ["O", 0.463, 0.5762, 0.9033], ["O", 0.684, 0.853, 0.96], ["O", 0.0331, 0.7749, 0.8497], ["O", 0.1526, 0.0096, 0.7205], ["O", 0.9223, 0.0253, 0.9063], ["Mg", 0.6771, 0.0761, 0.7683], ["O", 0.8208, 0.1203, 0.8566], ["Ta", 0.212, 0.9095, 0.7546], ["O", 0.6466, 0.1531, 0.9144], ["O", 0.0651, 0.7334, 0.7218], ["O", 0.358, 0.9562, 0.7176], ["O", 0.4562, 0.454, 0.8492], ["Mg", 0.339, 0.2651, 0.8766], ["O", 0.3472, 0.1516, 0.6669], ["O", 0.4445, 0.2886, 0.7171], ["O", 0.8529, 0.1746, 0.9626], ["O", 0.2599, 0.9367, 0.8202], ["Ta", 0.4705, 0.1386, 0.6984], ["Mg", 0.6247, 0.9709, 0.9346], ["O", 0.3195, 0.6512, 0.9622], ["Ta", 0.0284, 0.8809, 0.6925], ["O", 0.3229, 0.6754, 0.6695], ["Mg", 0.8488, 0.8397, 0.937], ["Ta", 0.013, 0.256, 0.7535], ["O", 0.6068, 0.8221, 0.7253], ["O", 0.8095, 0.4567, 0.9061], ["O", 0.2232, 0.5767, 0.9101], ["O", 0.8197, 0.1746, 0.67], ["Ta", 0.9764, 0.0913, 0.8616], ["O", 0.5015, 0.5072, 0.6715], ["Ta", 0.8698, 0.6584, 0.745], ["Mg", 0.7908, 0.2643, 0.8796], ["O", 0.7618, 0.6131, 0.8456], ["Ta", 0.0176, 0.1918, 0.9334], ["O", 0.6542, 0.1647, 0.7184], ["Mg", 0.8395, 0.3491, 0.9398], ["Mg", 0.9171, 0.7847, 0.8138], ["O", 0.448, 0.8223, 0.9128], ["Ta", 0.2503, 0.7647, 0.9273], ["Ta", 0.8761, 0.4387, 0.8066], ["O", 0.6675, 0.6116, 0.7431], ["O", 0.3505, 0.1595, 0.9631], ["O", 0.9496, 0.2885, 0.9104], ["O", 0.8438, 0.6934, 0.6684], ["O", 0.064, 0.5654, 0.8057], ["O", 0.5078, 0.0128, 0.6677], ["O", 0.1564, 0.8356, 0.6665], ["O", 0.4998, 0.0093, 0.9627], ["O", 0.2059, 0.3437, 0.6703], ["Ta", 0.5609, 0.7029, 0.7595], ["O", 0.09, 0.7334, 0.9021], ["O", 0.9722, 0.3517, 0.7225], ["O", 0.9693, 0.4821, 0.6683], ["O", 0.4428, 0.5307, 0.7923], ["O", 0.0172, 0.8223, 0.7728], ["O", 0.8673, 0.8097, 0.7195], ["O", 0.407, 0.129, 0.857], ["O", 0.3238, 0.9777, 0.9107], ["Ta", 0.2691, 0.3944, 0.8187], ["O", 0.3428, 0.0916, 0.7706], ["O", 0.4759, 0.498, 0.9614], ["O", 0.4923, 0.312, 0.9106], ["O", 0.5973, 0.3531, 0.8094], ["O", 0.1889, 0.8211, 0.9631], ["O", 0.1622, 0.3398, 0.9651], ["O", 0.5698, 0.0963, 0.8032], ["O", 0.1463, 0.0524, 0.8744], ["O", 0.9139, 0.9573, 0.8302], ["O", 0.3024, 0.581, 0.8389], ["Mg", 0.7033, 0.894, 0.8204], ["O", 0.8113, 0.6626, 0.9616], ["Ta", 0.4158, 0.6974, 0.874], ["Ta", 0.4766, 0.1529, 0.9308], ["Ta", 0.8293, 0.3479, 0.6964], ["O", 0.8548, 0.2874, 0.7809], ["O", 0.2148, 0.3011, 0.9137], ["O", 0.1715, 0.2676, 0.7309], ["O", 0.8035, 0.6995, 0.9031], ["Mg", 0.6655, 0.5046, 0.9319], ["Mg", 0.6584, 0.9822, 0.6934], ["O", 0.8154, 0.4824, 0.723], ["O", 0.133, 0.2797, 0.8519], ["O", 0.0004, 0.0209, 0.9617]]}, "structure_after_r2scan": {"lattice_angstrom": [[9.228, 5.328, 0.0], [-9.228, 5.328, 0.0], [0.0, 0.0, 43.472]], "sites_fractional": [["Si", 0.9967, 0.4979, 0.6303], ["Si", 0.1647, 0.8324, 0.6283], ["Si", 0.0005, 0.003, 0.6285], ["Si", 0.1752, 0.3362, 0.6324], ["Si", 0.3323, 0.6679, 0.6323], ["Si", 0.3343, 0.1627, 0.6293], ["Si", 0.4999, 0.5019, 0.6326], ["Si", 0.6674, 0.8346, 0.6299], ["Si", 0.5008, 1.0, 0.6292], ["Si", 0.6633, 0.3309, 0.6305], ["Si", 0.8347, 0.6708, 0.6309], ["Si", 0.8326, 0.1677, 0.6312], ["C", 0.1638, 0.6644, 0.6163], ["C", 0.3334, 0.9975, 0.6149], ["C", 0.1696, 0.1686, 0.6162], ["C", 0.3356, 0.5028, 0.617], ["C", 0.4995, 0.8332, 0.6161], ["C", 0.4992, 0.3344, 0.6169], ["C", 0.666, 0.666, 0.6166], ["C", 0.8337, 0.003, 0.6158], ["C", 0.6674, 0.1679, 0.6155], ["C", 0.8307, 0.4999, 0.6168], ["C", 0.9998, 0.8352, 0.6149], ["C", 0.0035, 0.333, 0.6178], ["Si", 0.1661, 0.6658, 0.5727], ["Si", 0.3333, 0.9993, 0.572], ["Si", 0.1675, 0.1675, 0.5726], ["Si", 0.334, 0.5007, 0.5733], ["Si", 0.4995, 0.8329, 0.5727], ["Si", 0.5, 0.334, 0.5729], ["Si", 0.6659, 0.6659, 0.573], ["Si", 0.8332, 0.0009, 0.5725], ["Si", 0.667, 0.1668, 0.5724], ["Si", 0.8324, 0.4999, 0.5728], ["Si", 0.9996, 0.8333, 0.572], ["Si", 0.001, 0.3331, 0.5733], ["C", 0.1667, 0.5, 0.5581], ["C", 0.3333, 0.8333, 0.5581], ["C", 0.1667, 1.0, 0.5581], ["C", 0.3333, 0.3333, 0.5581], ["C", 0.5, 0.6667, 0.5581], ["C", 0.5, 0.1667, 0.5581], ["C", 0.6667, 0.5, 0.5581], ["C", 0.8333, 0.8333, 0.5581], ["C", 0.6667, 1.0, 0.5581], ["C", 0.8333, 0.3333, 0.5581], ["C", 0.0, 0.6667, 0.5581], ["C", 0.0, 0.1667, 0.5581], ["Si", 0.1667, 0.5, 0.5145], ["Si", 0.3333, 0.8333, 0.5145], ["Si", 0.1667, 1.0, 0.5145], ["Si", 0.3333, 0.3333, 0.5145], ["Si", 0.5, 0.6667, 0.5145], ["Si", 0.5, 0.1667, 0.5145], ["Si", 0.6667, 0.5, 0.5145], ["Si", 0.8333, 0.8333, 0.5145], ["Si", 0.6667, 1.0, 0.5145], ["Si", 0.8333, 0.3333, 0.5145], ["Si", 0.0, 0.6667, 0.5145], ["Si", 0.0, 0.1667, 0.5145], ["C", 0.1667, 0.6667, 0.5], ["C", 0.3333, 0.0, 0.5], ["C", 0.1667, 0.1667, 0.5], ["C", 0.3333, 0.5, 0.5], ["C", 0.5, 0.8333, 0.5], ["C", 0.5, 0.3333, 0.5], ["C", 0.6667, 0.6667, 0.5], ["C", 0.8333, 0.0, 0.5], ["C", 0.6667, 0.1667, 0.5], ["C", 0.8333, 0.5, 0.5], ["C", 0.0, 0.8333, 0.5], ["C", 0.0, 0.3333, 0.5], ["Si", 0.1667, 0.6667, 0.4566], ["Si", 0.3333, 0.0, 0.4566], ["Si", 0.1667, 0.1667, 0.4566], ["Si", 0.3333, 0.5, 0.4566], ["Si", 0.5, 0.8333, 0.4566], ["Si", 0.5, 0.3333, 0.4566], ["Si", 0.6667, 0.6667, 0.4566], ["Si", 0.8333, 0.0, 0.4566], ["Si", 0.6667, 0.1667, 0.4566], ["Si", 0.8333, 0.5, 0.4566], ["Si", 0.0, 0.8333, 0.4566], ["Si", 0.0, 0.3333, 0.4566], ["C", 1.0, 0.5, 0.4423], ["C", 0.1667, 0.8333, 0.4423], ["C", 0.0, 0.0, 0.4423], ["C", 0.1667, 0.3333, 0.4423], ["C", 0.3333, 0.6667, 0.4423], ["C", 0.3333, 0.1667, 0.4423], ["C", 0.5, 0.5, 0.4423], ["C", 0.6667, 0.8333, 0.4423], ["C", 0.5, 1.0, 0.4423], ["C", 0.6667, 0.3333, 0.4423], ["C", 0.8333, 0.6667, 0.4423], ["C", 0.8333, 0.1667, 0.4423], ["Si", 1.0, 0.5, 0.3987], ["Si", 0.1667, 0.8333, 0.3987], ["Si", 0.0, 0.0, 0.3987], ["Si", 0.1667, 0.3333, 0.3987], ["Si", 0.3333, 0.6667, 0.3987], ["Si", 0.3333, 0.1667, 0.3987], ["Si", 0.5, 0.5, 0.3987], ["Si", 0.6667, 0.8333, 0.3987], ["Si", 0.5, 1.0, 0.3987], ["Si", 0.6667, 0.3333, 0.3987], ["Si", 0.8333, 0.6667, 0.3987], ["Si", 0.8333, 0.1667, 0.3987], ["C", 0.1667, 0.6667, 0.3842], ["C", 0.3333, 0.0, 0.3842], ["C", 0.1667, 0.1667, 0.3842], ["C", 0.3333, 0.5, 0.3842], ["C", 0.5, 0.8333, 0.3842], ["C", 0.5, 0.3333, 0.3842], ["C", 0.6667, 0.6667, 0.3842], ["C", 0.8333, 0.0, 0.3842], ["C", 0.6667, 0.1667, 0.3842], ["C", 0.8333, 0.5, 0.3842], ["C", 0.0, 0.8333, 0.3842], ["C", 0.0, 0.3333, 0.3842], ["H", 0.1667, 0.6667, 0.3596], ["H", 0.3333, 0.0, 0.3596], ["H", 0.1667, 0.1667, 0.3596], ["H", 0.3333, 0.5, 0.3596], ["H", 0.5, 0.8333, 0.3596], ["H", 0.5, 0.3333, 0.3596], ["H", 0.6667, 0.6667, 0.3596], ["H", 0.8333, 0.0, 0.3596], ["H", 0.6667, 0.1667, 0.3596], ["H", 0.8333, 0.5, 0.3596], ["H", 0.0, 0.8333, 0.3596], ["H", 0.0, 0.3333, 0.3596], ["Si", 0.9991, 0.5001, 0.9993], ["Si", 0.169, 0.8299, 0.0002], ["Si", 0.001, 0.0019, 0.9998], ["Si", 0.1645, 0.3338, 0.0029], ["Si", 0.3302, 0.6641, 0.0005], ["Si", 0.335, 0.1642, 0.0], ["Si", 0.4963, 0.4995, 0.9996], ["Si", 0.6688, 0.8346, 0.9978], ["Si", 0.4988, 0.9995, 0.0004], ["Si", 0.6645, 0.3326, 0.9996], ["Si", 0.8286, 0.6629, 0.9984], ["Si", 0.8365, 0.1662, 0.0011], ["C", 0.1659, 0.6646, 0.015], ["C", 0.3327, 0.9982, 0.015], ["C", 0.1683, 0.1665, 0.0141], ["C", 0.3325, 0.5, 0.015], ["C", 0.5, 0.8322, 0.0131], ["C", 0.4992, 0.3339, 0.0139], ["C", 0.6639, 0.6664, 0.0135], ["C", 0.8336, 0.9987, 0.0146], ["C", 0.6674, 0.1664, 0.0138], ["C", 0.8311, 0.4988, 0.0139], ["C", 0.0, 0.8322, 0.0123], ["C", 0.9987, 0.3333, 0.0156], ["Si", 0.1664, 0.6661, 0.058], ["Si", 0.3331, 0.9994, 0.0581], ["Si", 0.1669, 0.1661, 0.0579], ["Si", 0.3335, 0.5004, 0.0583], ["Si", 0.5001, 0.833, 0.0574], ["Si", 0.5002, 0.3339, 0.0577], ["Si", 0.666, 0.6666, 0.0572], ["Si", 0.8331, 0.9993, 0.0578], ["Si", 0.6671, 0.1669, 0.0577], ["Si", 0.8326, 0.4997, 0.0574], ["Si", 0.9998, 0.8329, 0.0571], ["Si", 0.9993, 0.3334, 0.0584], ["C", 0.1667, 0.5, 0.0723], ["C", 0.3333, 0.8333, 0.0723], ["C", 0.1667, 1.0, 0.0723], ["C", 0.3333, 0.3333, 0.0723], ["C", 0.5, 0.6667, 0.0723], ["C", 0.5, 0.1667, 0.0723], ["C", 0.6667, 0.5, 0.0723], ["C", 0.8333, 0.8333, 0.0723], ["C", 0.6667, 1.0, 0.0723], ["C", 0.8333, 0.3333, 0.0723], ["C", 0.0, 0.6667, 0.0723], ["C", 0.0, 0.1667, 0.0723], ["Si", 0.1667, 0.5, 0.1158], ["Si", 0.3333, 0.8333, 0.1158], ["Si", 0.1667, 1.0, 0.1158], ["Si", 0.3333, 0.3333, 0.1158], ["Si", 0.5, 0.6667, 0.1158], ["Si", 0.5, 0.1667, 0.1158], ["Si", 0.6667, 0.5, 0.1158], ["Si", 0.8333, 0.8333, 0.1158], ["Si", 0.6667, 1.0, 0.1158], ["Si", 0.8333, 0.3333, 0.1158], ["Si", 0.0, 0.6667, 0.1158], ["Si", 0.0, 0.1667, 0.1158], ["C", 0.1667, 0.6667, 0.1303], ["C", 0.3333, 0.0, 0.1303], ["C", 0.1667, 0.1667, 0.1303], ["C", 0.3333, 0.5, 0.1303], ["C", 0.5, 0.8333, 0.1303], ["C", 0.5, 0.3333, 0.1303], ["C", 0.6667, 0.6667, 0.1303], ["C", 0.8333, 0.0, 0.1303], ["C", 0.6667, 0.1667, 0.1303], ["C", 0.8333, 0.5, 0.1303], ["C", 0.0, 0.8333, 0.1303], ["C", 0.0, 0.3333, 0.1303], ["Si", 0.1667, 0.6667, 0.1738], ["Si", 0.3333, 0.0, 0.1738], ["Si", 0.1667, 0.1667, 0.1738], ["Si", 0.3333, 0.5, 0.1738], ["Si", 0.5, 0.8333, 0.1738], ["Si", 0.5, 0.3333, 0.1738], ["Si", 0.6667, 0.6667, 0.1738], ["Si", 0.8333, 0.0, 0.1738], ["Si", 0.6667, 0.1667, 0.1738], ["Si", 0.8333, 0.5, 0.1738], ["Si", 0.0, 0.8333, 0.1738], ["Si", 0.0, 0.3333, 0.1738], ["C", 1.0, 0.5, 0.1881], ["C", 0.1667, 0.8333, 0.1881], ["C", 0.0, 0.0, 0.1881], ["C", 0.1667, 0.3333, 0.1881], ["C", 0.3333, 0.6667, 0.1881], ["C", 0.3333, 0.1667, 0.1881], ["C", 0.5, 0.5, 0.1881], ["C", 0.6667, 0.8333, 0.1881], ["C", 0.5, 1.0, 0.1881], ["C", 0.6667, 0.3333, 0.1881], ["C", 0.8333, 0.6667, 0.1881], ["C", 0.8333, 0.1667, 0.1881], ["Si", 1.0, 0.5, 0.2317], ["Si", 0.1667, 0.8333, 0.2317], ["Si", 0.0, 0.0, 0.2317], ["Si", 0.1667, 0.3333, 0.2317], ["Si", 0.3333, 0.6667, 0.2317], ["Si", 0.3333, 0.1667, 0.2317], ["Si", 0.5, 0.5, 0.2317], ["Si", 0.6667, 0.8333, 0.2317], ["Si", 0.5, 1.0, 0.2317], ["Si", 0.6667, 0.3333, 0.2317], ["Si", 0.8333, 0.6667, 0.2317], ["Si", 0.8333, 0.1667, 0.2317], ["C", 0.1667, 0.6667, 0.2462], ["C", 0.3333, 0.0, 0.2462], ["C", 0.1667, 0.1667, 0.2462], ["C", 0.3333, 0.5, 0.2462], ["C", 0.5, 0.8333, 0.2462], ["C", 0.5, 0.3333, 0.2462], ["C", 0.6667, 0.6667, 0.2462], ["C", 0.8333, 0.0, 0.2462], ["C", 0.6667, 0.1667, 0.2462], ["C", 0.8333, 0.5, 0.2462], ["C", 0.0, 0.8333, 0.2462], ["C", 0.0, 0.3333, 0.2462], ["H", 0.1667, 0.6667, 0.2708], ["H", 0.3333, 0.0, 0.2708], ["H", 0.1667, 0.1667, 0.2708], ["H", 0.3333, 0.5, 0.2708], ["H", 0.5, 0.8333, 0.2708], ["H", 0.5, 0.3333, 0.2708], ["H", 0.6667, 0.6667, 0.2708], ["H", 0.8333, 0.0, 0.2708], ["H", 0.6667, 0.1667, 0.2708], ["H", 0.8333, 0.5, 0.2708], ["H", 0.0, 0.8333, 0.2708], ["H", 0.0, 0.3333, 0.2708], ["O", 0.3965, 0.5403, 0.7297], ["Ta", 0.225, 0.9185, 0.8647], ["Mg", 0.6721, 0.6922, 0.6937], ["O", 0.6561, 0.326, 0.9612], ["O", 0.8575, 0.4196, 0.85], ["O", 0.6745, 0.8414, 0.6668], ["O", 0.7038, 0.7136, 0.7968], ["O", 0.2728, 0.774, 0.7689], ["Ta", 0.4308, 0.1275, 0.8115], ["Ta", 0.8913, 0.6161, 0.8797], ["O", 0.5806, 0.8529, 0.7829], ["O", 0.9982, 0.4976, 0.9626], ["O", 0.6562, 0.314, 0.6692], ["O", 0.1266, 0.3375, 0.7889], ["Ta", 0.6045, 0.5155, 0.8173], ["Ta", 0.3192, 0.4863, 0.9334], ["O", 0.3141, 0.7922, 0.8612], ["Ta", 0.3369, 0.3798, 0.7046], ["O", 0.3123, 0.2348, 0.8094], ["O", 0.8622, 0.062, 0.7542], ["O", 0.0073, 0.0055, 0.6664], ["Mg", 0.2445, 0.7187, 0.8139], ["O", 0.5874, 0.7913, 0.8563], ["O", 0.8168, 0.5556, 0.786], ["Mg", 0.2363, 0.7438, 0.6958], ["O", 0.457, 0.5635, 0.9021], ["O", 0.6838, 0.8496, 0.96], ["O", 0.0346, 0.7609, 0.8487], ["O", 0.1546, 0.0027, 0.7212], ["O", 0.919, 0.0207, 0.9063], ["Mg", 0.6769, 0.0656, 0.7695], ["O", 0.8297, 0.1217, 0.8562], ["Ta", 0.2138, 0.8966, 0.7548], ["O", 0.6472, 0.148, 0.9144], ["O", 0.066, 0.7277, 0.7219], ["O", 0.3564, 0.9453, 0.717], ["O", 0.4582, 0.4406, 0.8476], ["Mg", 0.3356, 0.2572, 0.8773], ["O", 0.3456, 0.1478, 0.6667], ["O", 0.4427, 0.2841, 0.7166], ["O", 0.8529, 0.1719, 0.9627], ["O", 0.2588, 0.9271, 0.8198], ["Ta", 0.4664, 0.1311, 0.6983], ["Mg", 0.623, 0.9641, 0.9345], ["O", 0.3207, 0.6491, 0.962], ["Ta", 0.0297, 0.8783, 0.6926], ["O", 0.3235, 0.6718, 0.669], ["Mg", 0.8484, 0.8355, 0.9372], ["Ta", 0.0099, 0.2458, 0.7532], ["O", 0.609, 0.8136, 0.7246], ["O", 0.81, 0.4528, 0.9062], ["O", 0.2218, 0.57, 0.9101], ["O", 0.8193, 0.1721, 0.6695], ["Ta", 0.9766, 0.0807, 0.8618], ["O", 0.5013, 0.5042, 0.6713], ["Ta", 0.8692, 0.6514, 0.7451], ["Mg", 0.7927, 0.2591, 0.8799], ["O", 0.7607, 0.6051, 0.8452], ["Ta", 0.0156, 0.1863, 0.934], ["O", 0.6517, 0.1602, 0.7174], ["Mg", 0.8398, 0.3445, 0.9401], ["Mg", 0.9172, 0.7753, 0.8138], ["O", 0.4473, 0.8144, 0.9124], ["Ta", 0.2517, 0.7591, 0.9278], ["Ta", 0.8665, 0.4235, 0.8065], ["O", 0.6663, 0.6025, 0.742], ["O", 0.35, 0.1562, 0.9628], ["O", 0.9513, 0.285, 0.9105], ["O", 0.8446, 0.6921, 0.6683], ["O", 0.0546, 0.5512, 0.804], ["O", 0.5066, 0.0106, 0.6672], ["O", 0.1556, 0.8315, 0.6664], ["O", 0.4996, 0.0047, 0.9626], ["O", 0.2053, 0.3403, 0.6699], ["Ta", 0.56, 0.6934, 0.7587], ["O", 0.0932, 0.7281, 0.9014], ["O", 0.9683, 0.343, 0.7225], ["O", 0.9694, 0.4791, 0.6682], ["O", 0.4448, 0.519, 0.7912], ["O", 0.0188, 0.8127, 0.773], ["O", 0.8697, 0.8047, 0.7201], ["O", 0.4, 0.1197, 0.8567], ["O", 0.3271, 0.9718, 0.9103], ["Ta", 0.2724, 0.3819, 0.8176], ["O", 0.3557, 0.0785, 0.7697], ["O", 0.4767, 0.4953, 0.9611], ["O", 0.4921, 0.3044, 0.91], ["O", 0.6052, 0.3408, 0.8096], ["O", 0.1888, 0.8192, 0.9627], ["O", 0.1608, 0.338, 0.9648], ["O", 0.5736, 0.0834, 0.8057], ["O", 0.1381, 0.0328, 0.8752], ["O", 0.9095, 0.9446, 0.8307], ["O", 0.3005, 0.5669, 0.8384], ["Mg", 0.7002, 0.8811, 0.82], ["O", 0.811, 0.659, 0.9614], ["Ta", 0.4127, 0.6864, 0.8734], ["Ta", 0.4771, 0.1477, 0.9312], ["Ta", 0.8284, 0.3419, 0.6957], ["O", 0.8511, 0.2738, 0.7809], ["O", 0.2131, 0.2933, 0.9141], ["O", 0.1691, 0.2618, 0.73], ["O", 0.8074, 0.6985, 0.9024], ["Mg", 0.6668, 0.4982, 0.9325], ["Mg", 0.655, 0.9766, 0.6932], ["O", 0.8173, 0.4782, 0.7228], ["O", 0.1433, 0.264, 0.8516], ["O", 0.9993, 0.0165, 0.9617]]}, "definitions": "The barrier for holes is the channel's valence edge less the insulator's, and that for electrons is the insulator's conduction edge less the channel's. By our own rule, the glass's valence edge passes over one filled level for every 20 anions, which in oxides usually puts it 0.2 to 0.7 eV under the highest, and with nitrogen can put it further. Its conduction edge passes over up to as many empty levels that are spread over fewer than ten atoms.", "run_times": ["r²SCAN and HSE06 on the channel's crystal (8 atoms): 8 s on 16 vCPUs (Intel Xeon).", "melt, quench and vibrations of the glass with PET-MAD, 6 runs (107 atoms): 2,184 to 2,443 s each on 4 vCPUs (AMD EPYC).", "r²SCAN relaxation of the glass in the DFT code, 6 runs (107 atoms): 145 to 549 s each on 16 vCPUs (AMD EPYC, Intel Xeon).", "levels of the glass in the DFT code, once with HSE06 and twice with dielectric-dependent PBE0, 6 runs (107 atoms): 219 to 254 s each on 16 vCPUs (AMD EPYC).", "melt and quench of the insulator on the channel with PET-MAD, 10 runs (276 atoms): 1,076 to 2,020 s each on 16 vCPUs (AMD EPYC).", "r²SCAN relaxation of the stack in the DFT code, 10 runs (372 atoms): 236 to 366 s each on 16 vCPUs (AMD EPYC, Intel Xeon)."]}